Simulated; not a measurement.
{"formula": "C10H8Cl4N2Re", "space_group": "Pc", "property": "electric field gradients and quadrupole couplings", "method": {"name": "r²SCAN+rVV10", "program": "dft", "known_error": "In our tests on 74 crystals, none a known magnet or with a U, 83 quadrupole couplings lay typically 10% from the measured ones, but small ones can be far off, and in four salts with nearly degenerate d orbitals Fe's Mössbauer splittings were mostly 1.6 to 3 times too large."}, "notes": ["The gradients are for atoms at rest. Vzz is the tensor's principal value of largest size. A coupling is the size of eQVzz/h, for the isotope's tabulated quadrupole moment Q (Stone, IAEA, INDC(NDS)-0833, 2021). A site's number counts its element's sites in the structure's order. The gradients are calculated with harder PAW data than usual, which can change the gradients at elements other than Re by about a tenth.", "Spin–orbit coupling is left out, which can move the gradients at and beside Re. In our tests it moved some heavy elements' by next to nothing, and Bi's in Bi₂Se₃ by over half.", "The gradients are those of the magnetic state, whose order, uneven filling of the orbitals or slight distortion can give a site a gradient or an asymmetry that the structure's symmetry forbids. Where it makes a site's atoms differ, the largest is given. An NQR line leaves out the hyperfine field of that order, which would split it.", "Our tests had no ²H, and no ¹⁴N in a molecule. Where water or a CH₃, NH₃ or NH₄ group turns, a measured coupling is an average, and can be far smaller.", "The remaining notes are on the crystal's structure and ground state.", "Without a U, the gap in r²SCAN+rVV10 of a compound with moments on an open d shell can be several times too narrow.", "With spin–orbit coupling a gap in r²SCAN+rVV10 is usually too narrow, so it needn't be nearer the real one than the gap without.", "The magnetic orders were compared without spin–orbit coupling, which is strong on Re, and can change which is lowest.", "r²SCAN+rVV10 can choose the wrong magnetic order, or give one to a crystal that really has none."], "caution": "Some of these results are doubtful; see the notes after them.", "values": {"sites": {"N1": {"Vzz_1e21_V_per_m2": -3.75, "asymmetry": 0.33, "isotope": "14N", "quadrupole_coupling_size_MHz": 1.85, "highest_NQR_line_MHz": 1.54}, "N2": {"Vzz_1e21_V_per_m2": -3.8, "asymmetry": 0.31, "isotope": "14N", "quadrupole_coupling_size_MHz": 1.88, "highest_NQR_line_MHz": 1.55}, "H1": {"Vzz_1e21_V_per_m2": 2.66, "asymmetry": 0.07, "isotope": "2H", "quadrupole_coupling_size_MHz": 0.184, "highest_NQR_line_MHz": 0.141}, "H2": {"Vzz_1e21_V_per_m2": 2.67, "asymmetry": 0.08, "isotope": "2H", "quadrupole_coupling_size_MHz": 0.184, "highest_NQR_line_MHz": 0.142}, "H3": {"Vzz_1e21_V_per_m2": 2.77, "asymmetry": 0.07, "isotope": "2H", "quadrupole_coupling_size_MHz": 0.191, "highest_NQR_line_MHz": 0.147}, "H4": {"Vzz_1e21_V_per_m2": 2.75, "asymmetry": 0.08, "isotope": "2H", "quadrupole_coupling_size_MHz": 0.19, "highest_NQR_line_MHz": 0.146}, "H5": {"Vzz_1e21_V_per_m2": 2.72, "asymmetry": 0.04, "isotope": "2H", "quadrupole_coupling_size_MHz": 0.188, "highest_NQR_line_MHz": 0.143}, "H6": {"Vzz_1e21_V_per_m2": 2.74, "asymmetry": 0.03, "isotope": "2H", "quadrupole_coupling_size_MHz": 0.189, "highest_NQR_line_MHz": 0.144}, "H7": {"Vzz_1e21_V_per_m2": 2.78, "asymmetry": 0.05, "isotope": "2H", "quadrupole_coupling_size_MHz": 0.192, "highest_NQR_line_MHz": 0.146}, "H8": {"Vzz_1e21_V_per_m2": 2.78, "asymmetry": 0.05, "isotope": "2H", "quadrupole_coupling_size_MHz": 0.192, "highest_NQR_line_MHz": 0.146}, "Re": {"Vzz_1e21_V_per_m2": -4.7, "asymmetry": 0.93, "Vzz_axis": "at 36° to its shortest bond (to N)", "isotope": "187Re", "quadrupole_coupling_size_MHz": 220, "highest_NQR_line_MHz": 59.0}, "C1": {"Vzz_1e21_V_per_m2": 3.98, "asymmetry": 0.93}, "C2": {"Vzz_1e21_V_per_m2": 3.97, "asymmetry": 0.94}, "C3": {"Vzz_1e21_V_per_m2": 4.0, "asymmetry": 0.22}, "C4": {"Vzz_1e21_V_per_m2": 3.9, "asymmetry": 0.21}, "C5": {"Vzz_1e21_V_per_m2": 5.05, "asymmetry": 0.08}, "C6": {"Vzz_1e21_V_per_m2": 5.13, "asymmetry": 0.12}, "C7": {"Vzz_1e21_V_per_m2": -2.85, "asymmetry": 0.89}, "C8": {"Vzz_1e21_V_per_m2": -2.85, "asymmetry": 0.86}, "C9": {"Vzz_1e21_V_per_m2": 3.8, "asymmetry": 0.09}, "C10": {"Vzz_1e21_V_per_m2": 3.89, "asymmetry": 0.1}, "Cl1": {"Vzz_1e21_V_per_m2": 14.5, "asymmetry": 0.05, "isotope": "35Cl", "quadrupole_coupling_size_MHz": 28.7, "highest_NQR_line_MHz": 14.3}, "Cl2": {"Vzz_1e21_V_per_m2": 14.7, "asymmetry": 0.08, "isotope": "35Cl", "quadrupole_coupling_size_MHz": 28.9, "highest_NQR_line_MHz": 14.5}, "Cl3": {"Vzz_1e21_V_per_m2": 13.7, "asymmetry": 0.21, "isotope": "35Cl", "quadrupole_coupling_size_MHz": 27.1, "highest_NQR_line_MHz": 13.6}, "Cl4": {"Vzz_1e21_V_per_m2": 13.7, "asymmetry": 0.2, "isotope": "35Cl", "quadrupole_coupling_size_MHz": 27.1, "highest_NQR_line_MHz": 13.7}}}, "structure": {"cell": {"a": 8.159, "b": 6.658, "c": 12.797, "beta": 113.38}, "sites": [["N", "2a", 0, 0.0367, 0], ["N", "2a", 0.0024, 0.3759, 0.8945], ["H", "2a", 0.1502, 0.3995, 0.3618], ["H", "2a", 0.1435, 0.1916, 0.606], ["H", "2a", 0.5543, 0.3501, 0.7995], ["H", "2a", 0.5522, 0.0808, 0.8759], ["H", "2a", 0.5719, 0.2334, 0.4811], ["H", "2a", 0.581, 0.3279, 0.2126], ["H", "2a", 0.8757, 0.3751, 0.5999], ["H", "2a", 0.886, 0.2014, 0.2411], ["Re", "2a", 0.2222, 0.2021, 1.0012], ["C", "2a", 0.0107, 0.1357, 0.5569], ["C", "2a", 0.0165, 0.4502, 0.3454], ["C", "2a", 0.6815, 0.0188, 0.9276], ["C", "2a", 0.6845, 0.4072, 0.8115], ["C", "2a", 0.6928, 0.1584, 0.4869], ["C", "2a", 0.6994, 0.4123, 0.2621], ["C", "2a", 0.8382, 0.3032, 0.8778], ["C", "2a", 0.8368, 0.1148, 0.9356], ["C", "2a", 0.8598, 0.2364, 0.5526], ["C", "2a", 0.8675, 0.3412, 0.2782], ["Cl", "2a", 0.2032, 0.0224, 0.8397], ["Cl", "2a", 0.2155, 0.389, 0.1549], ["Cl", "2a", 0.4328, 0.02, 0.6228], ["Cl", "2a", 0.4367, 0.4139, 0.9826]], "relaxed_in": "r²SCAN+rVV10", "starting_structure": "a measured one from the Crystallography Open Database"}, "ground_state": {"method": "r²SCAN+rVV10", "program": "dft", "energy_above_hull_meV_per_atom": 215, "magnetic_order": "antiferromagnetic"}, "notes_on_the_results": {"notes": ["By Löwdin's projections, Re's d orbitals hold 5.22 electrons, and dxy + dx²−y² − (dxz + dyz)/2 − dz² is +0.07, with z along the axis of Vzz. These counts move charge from anions to cations, so they compare only between sites with like neighbours, and to about 0.03 electron. A positive imbalance makes Vzz more positive, but uneven p orbitals, which aren't counted, often outweigh it.", "Where the asymmetry is near 1, Vzz's sign and axis say little.", "The remaining notes are on the crystal's structure and ground state.", "The ground state's band edges weren't searched for again with spin–orbit coupling, so its gap with that may be too wide."]}, "run_times": {"this_property": ["r²SCAN+rVV10 single point with electric field gradients (100 atoms, 36 k-points, spin-polarised, 800 eV cutoff): 59 min on 16 vCPUs (Intel Xeon).", "r²SCAN+rVV10 single point (100 atoms, 36 k-points, spin-polarised): 11 min on 16 vCPUs (Intel Xeon).", "Together these used 19 vCPU-hours."]}}